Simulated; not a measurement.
{"formula": "EuMgNi2Ge2", "space_group": "P-3m1", "property": "Bader charges", "method": {"name": "r²SCAN, with Bader's analysis of the density", "program": "our DFT code", "known_error": "In our tests on over 100 crystals, our DFT code's and VASP's mean charges of an element differed by 0.01 e in the median, and by about 0.3 e at most, in perchlorates, where our DFT code's match a calculation with all the electrons."}, "notes": ["A Bader charge is not an oxidation state: in a salt it's usually smaller, and in an alloy it also counts how the atoms share the space.", "Our own script averages the atoms' charges, and gives any maximum of the density on a bond between two like atoms of a non-metal or metalloid to those atoms.", "Electrons between the atoms, as in an electride, count as an atom's unless the density has a maximum there.", "The remaining notes are on the crystal's structure and ground state.", "r²SCAN puts Eu's filled 4f levels too high, which narrows the gap of a compound of divalent Eu or closes it, and its volume can be 5% too small. It also binds trivalent Eu too weakly, by about 0.6 eV for each Eu atom beyond its usual error, in our test against measurement.", "r²SCAN can choose the wrong magnetic order in a metal."], "values": {"mean_charges_e": {"Eu": 1.36, "Mg": 1.6, "Ni": -0.65, "Ge": -0.83}, "mean_basin_volumes_Å3": {"Eu": 20.4, "Mg": 5.2, "Ni": 16.7, "Ge": 22.7}}, "structure": {"cell": {"a": 4.148, "c": 7.008}, "sites": [["Eu", "1a", 0, 0, 0], ["Mg", "1b", 0, 0, 0.5], ["Ni", "2d", "1/3", "2/3", 0.362], ["Ge", "2d", "1/3", "2/3", 0.7122]], "relaxed_in": "r²SCAN", "starting_structure": "a guess, made by putting other elements into another crystal's structure, and relaxing or resizing it with learned potentials"}, "ground_state": {"method": "r²SCAN", "program": "our DFT code", "energy_above_hull_meV_per_atom": 5, "magnetic_order": "antiferromagnetic"}, "run_times": {"this_property": ["Our DFT code, r²SCAN single point with Bader charges (12 atoms, 576 k-points, spin-polarised): 56 s on 16 vCPUs (AMD EPYC)."]}}